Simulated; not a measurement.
{"formula": "Ca2SnRuO6", "space_group": "P2_1/c", "property": "effective masses", "method": {"name": "r²SCAN without spin–orbit coupling or phonons, as the bare bands' conductivity masses, averaged over each edge's carriers at 300 K", "program": "The DFT code and BoltzTraP2 26.3.1"}, "notes": ["A carrier's mass is the harmonic mean over directions.", "The distance to the next band is the least at one k-point, among the states within 0.1 eV of the edge.", "Spin–orbit coupling on its heavy atoms can change the masses markedly.", "The moments are held in their order, which a real crystal may have lost at 300 K. Another order, even of nearly the same energy, can halve or double a heavy mass.", "Coordinates of k are in the reciprocal axes of the conventional cell.", "The remaining notes are on the crystal's structure and ground state.", "The magnetic orders were compared without spin–orbit coupling, which is strong on Ru, and can change which is lowest.", "r²SCAN can choose the wrong magnetic order, or give one to a crystal that really has none."], "caution": "Some of these results are doubtful; see the notes after them.", "structure": {"cell": {"a": 5.424, "b": 5.639, "c": 9.441, "beta": 124.23}, "sites": [["Ca", "4e", 0.2655, 0.0562, 0.7504], ["Sn", "2a", 0, 0, 0], ["Ru", "2d", 0.5, 0, 0.5], ["O", "4e", 0.1494, 0.0385, 0.2521], ["O", "4e", 0.2583, 0.6965, 0.0499], ["O", "4e", 0.3586, 0.2035, 0.0559]], "relaxed_in": "r²SCAN", "starting_structure": "a calculated one from the Alexandria database"}, "values": {"electron_mass_mₑ": 4.6, "electron_masses_by_direction_mₑ": {"along b": 3.6, "at 14° from the normal to the bc plane": 4.0, "at 14° from c": 8.3}, "electron_density_of_states_mass_mₑ": 5.4, "effective_density_of_conduction_states_at_300_K_per_cm3": 3.2e+20, "conduction_bottom_at": "zone-boundary point k = (0.5, 0.5, −0.5)", "distance_to_the_next_conduction_band_of_its_spin_eV": 0.09, "hole_mass_mₑ": 15, "hole_masses_by_direction_mₑ": {"along b": 9.9, "along [10−1]": 16, "at 21° from the normal to the bc plane": 24}, "hole_density_of_states_mass_mₑ": 13, "effective_density_of_valence_states_at_300_K_per_cm3": 1.2e+21, "valence_top_at": "near k = (0.28, 0.15, −0.69)", "distance_to_the_next_valence_band_of_its_spin_eV": 0.54}, "ground_state": {"method": "r²SCAN", "program": "dft", "energy_above_hull_meV_per_atom": 39, "magnetic_order": "antiferromagnetic"}, "notes_on_the_results": {"notes": ["The gap of these bands, 0.51 eV, is well under HSE06's, 1.95, but HSE06 can overstate the gaps of such compounds, so either may be the nearer.", "The real crystal may be a metal, without these band edges.", "The remaining notes are on the crystal's structure and ground state.", "Without a U, the gap in r²SCAN of a compound with moments on an open d shell can be several times too narrow."], "on_the_method": {"known_error": "We have no test on magnets or on bands as narrow as its electrons' and holes', whose masses depend strongly on the functional, and whose real carriers often hop as small polarons."}}, "run_times": {"this_property": ["r²SCAN single point with band energies, 5 runs (20 atoms, 160 k-points, spin-polarised): from 30 s (bands at 1 k-point) to 68 s (bands at 320 k-points) on 16 vCPUs (AMD EPYC), summing to 4.5 min.", "BoltzTraP2, band interpolation and Boltzmann transport (20 atoms, 6 bands, 391 irreducible k-points): 6 s on 4 vCPUs (AMD EPYC).", "Together these used 73 vCPU-minutes."]}}